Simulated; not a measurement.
{"formula": "Cu2PtGa", "space_group": "P2_1/m", "property": "electric field gradients and quadrupole couplings", "method": {"name": "r²SCAN", "program": "dft", "known_error": "These runs use's own PAW data, which differ from the ground state's."}, "notes": ["The gradients are for atoms at rest. Vzz is the tensor's principal value of largest size. A coupling is the size of eQVzz/h, for the isotope's tabulated quadrupole moment Q (Stone, IAEA, INDC(NDS)-0833, 2021). A site's number counts its element's sites in the structure's order.", "Spin–orbit coupling is left out, which can move the gradients at and beside Pt. In our tests it moved some heavy elements' by next to nothing, and Bi's in Bi₂Se₃ by over half.", "We haven't compared a gradient at Pt with measurement, so the known error doesn't cover it."], "caution": "Some of these results are doubtful; see the notes after them.", "values": {"sites": {"Cu1": {"Vzz_1e21_V_per_m2": -3.19, "asymmetry": 0.07, "isotope": "63Cu", "quadrupole_coupling_size_MHz": 17.0, "highest_NQR_line_MHz": 8.49}, "Cu2": {"Vzz_1e21_V_per_m2": 4.48, "asymmetry": 0.45, "isotope": "63Cu", "quadrupole_coupling_size_MHz": 23.9, "highest_NQR_line_MHz": 12.3}, "Pt": {"Vzz_1e21_V_per_m2": -7.17, "asymmetry": 0.54, "Vzz_axis": "towards a neighbouring Cu"}, "Ga": {"Vzz_1e21_V_per_m2": -5.53, "asymmetry": 0.93, "isotope": "69Ga", "quadrupole_coupling_size_MHz": 22.9, "highest_NQR_line_MHz": 13.0}}}, "structure": {"cell": {"a": 5.152, "b": 3.934, "c": 5.259, "beta": 94.8}, "sites": [["Cu", "2e", 0.1052, 0.25, 0.1216], ["Cu", "2e", 0.6082, 0.25, 0.096], ["Pt", "2e", 0.1771, 0.25, 0.6339], ["Ga", "2e", 0.671, 0.25, 0.6319]], "relaxed_in": "r²SCAN", "starting_structure": "a calculated one from the Alexandria database"}, "ground_state": {"method": "r²SCAN", "program": "dft", "energy_above_hull_meV_per_atom": 40, "magnetic_order": "none"}, "notes_on_the_results": {"notes": ["By Löwdin's projections in the DFT code, Pt's d orbitals hold 9.10 electrons, and dxy + dx²−y² − (dxz + dyz)/2 − dz² is −0.05, with z along the axis of Vzz. These counts move charge from anions to cations, so they compare only between sites with like neighbours, and to about 0.03 electron. A positive imbalance makes Vzz more positive, but uneven p orbitals, which aren't counted, often outweigh it.", "The gradient at Pt is what is left of large parts that cancel.", "At Cu1, Cu2 and Ga, a coarser mesh of k-points may change the gradient by up to a quarter, or by 0.04 × 10²¹ V/m² where it is small.", "Where the asymmetry is near 1, Vzz's sign and axis say little.", "The remaining notes are on the crystal's structure and ground state.", "Another structure of this formula, one from Alexandria in space group I-4m2, lies 26 meV per atom below the crystal."]}, "run_times": {"this_property": ["r²SCAN single point with electric field gradients (8 atoms, 3,744 k-points): 85 s on 16 vCPUs (Intel Xeon).", "r²SCAN single point with electric field gradients on a coarser k-mesh as a check (8 atoms, 1,716 k-points): 64 s on 4 vCPUs (Intel Xeon).", "r²SCAN single point (8 atoms, 882 k-points): 25 s on 16 vCPUs (Intel Xeon).", "Together these used 34 vCPU-minutes."]}}